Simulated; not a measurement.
{"fragment": "AlH2(iPr-amd)", "formula": "AlC8H19N2", "abbreviations": {"iPr-amd": "N,N'-diisopropylacetamidinate, C8H17N2"}, "face": "η₂-CuAl(001)", "about": "Part of a network of reactions for the thermal atomic layer deposition of CuAl on itself. The slab was cut from the crystal at rev-vdW-DF2's lattice (a = 12.064, b = 4.085, c = 6.914 Å), and is 11.3 Å thick, with its lowest 70% of atoms held and Al and Cu outermost. That cell is monoclinic, with β = 124.9°. In rev-vdW-DF2 it had the lowest surface energy of 43 endings of 6 low-index faces that aren't polar, each in its smallest cell, at chemical potentials midway between those of the film's equilibria with its two neighbouring solids. In rev-vdW-DF2's tests of this slab with Cl, CO and an adatom, a finer k-mesh than the energies' moved an energy of adsorption by up to 0.02 eV (1.6%), a wider cell (where the site was the same) by 0.01 eV (1.1%), and more held layers by 0.05 eV (3.6%), where the percentages are of those energies' mean size. The film is taken to be this form of the crystal, though it may grow in another, or be amorphous.", "method": "Plane-wave PAW DFT. rev-vdW-DF2 made the structures and vibrations, from starts that learned potentials proposed, and r²SCAN+rVV10, optB88-vdW and RPBE are single points on those structures. optB88-vdW is close kin to rev-vdW-DF2, so their agreement shows little, and RPBE has no dispersion, so it binds large fragments too weakly. A star marks what is adsorbed. Each fragment is alone in its cell on a clean face, where a film that grows is crowded and rough. Energies are electronic, with no zero-point energy unless they say so. The slab is Al72Cu66, with its lowest 96 atoms held, in a cell of 1.48 nm² by 30 Å, with a dipole correction. Its k-mesh is 2×2 shifted for structures and 3×3 shifted for energies, which are extrapolated from a Gaussian smearing of 0.2 eV. Each energy had a search for lower electronic states. rev-vdW-DF2's also tested for a magnet, and the other methods have spin only where it found one. Free molecules and solids were relaxed in rev-vdW-DF2 too, in cells and meshes of their own, and each method has one cutoff for them and the slab. Atoms count as bonded within 1.22 times the sum of their covalent radii plus 0.1 Å, and hollows of different stacking aren't told apart. Wavenumbers are with the slab held still, so by the reduced mass the stretch of a bond to one of its atoms is too low, by up to about half where that atom is much the lighter.", "search": "The learned potential PET-MAD relaxed 112 starts, which were made by docking it at random sites. It then tried 96 changes to the lowest. Another learned potential relaxed 144 more starts. DFT relaxed 4 of the proposed structures.", "known_errors": ["Against 9 binding energies of H, O and small molecules on Ru, Rh and Ir, derived from measurements, the mean absolute error was 0.33 eV (29% of the mean size) in rev-vdW-DF2, 0.49 (43%) in r²SCAN+rVV10, 0.33 (29%) in optB88-vdW and 0.29 (25%) in RPBE. In rev-vdW-DF2, all of them were too strong. RPBE's error is mostly that of NH₃ and two alkanes, which it binds too weakly or not at all. In rev-vdW-DF2, 7 differences between them of over 0.2 eV (0.61 on average) were 25% off, and 100% had the right sign. So rev-vdW-DF2 missed our pass mark (0.2 eV and 25%, with differences under 50% off and 85% right in sign). Trends between faces are barely tested. No measured case had a halogen, a precursor or a large ligand, or was on Mo or a compound.", "In all 26 whole reactions that were checked against tabulated enthalpies (of metal halides, carbonyls and RuO₄), all four methods put the way from the gaseous precursor to the film too far uphill, by a mean 1.6 to 1.9 eV a molecule (47% to 57% of the mean size). Their spread doesn't show this error, and how it's shared among the steps is unknown.", "A random 75 early fragments were searched again, about three times as hard and from another seed. In rev-vdW-DF2 that found a state over 0.1 eV lower (3% of a mean formation energy) in 6 of them, by at most 0.8 eV. The larger ones among them had had about 50 to 65 starts on PET-MAD, where later ones have 112."], "first_starts_that_became_something_else_on_PET-MAD": {"AlH(iPr-amd)* + H*": 12, "Al(iPr-amd)* + 2 H*": 1}, "adsorption_energy_eV": {"reaction": "AlH2(iPr-amd)(g) → AlH2(iPr-amd)*", "rev-vdW-DF2": -2.16, "r²SCAN+rVV10": -2.5, "optB88-vdW": -2.23, "RPBE": -0.49, "range": "2.01 eV, 109% of their mean size (0.34 eV without RPBE)", "signs": "agree"}, "formation_energy_eV": {"reaction": "Al(solid) + 8 CH4(g) + 2 NH3(g) → AlH2(iPr-amd)* + 9.5 H2(g)", "rev-vdW-DF2": 4.06, "r²SCAN+rVV10": 4.67, "optB88-vdW": 3.71, "RPBE": 7.45, "range": "3.74 eV, 75% of their mean size (0.96 eV without RPBE)", "signs": "agree"}, "desorption": {"about": "Whole, by detailed balance with an ideal gas, assuming that every collision sticks with no barrier, on 15 sites a nm². It may react sooner. The adsorbate's atoms vibrate harmonically on a rigid slab, with imaginary modes and those under 50 cm⁻¹ raised to that, which understates the entropy of what is loosely bound.", "°C": [200, 300, 400], "rev-vdW-DF2_zero_point_change_on_adsorbing_eV": 0.05, "free_energy_of_adsorption_at_10_Pa_eV": {"rev-vdW-DF2": [-0.59, -0.27, 0.05], "r²SCAN+rVV10": [-0.93, -0.62, -0.3], "optB88-vdW": [-0.66, -0.34, -0.02]}, "log10_rate_constant_per_s": {"rev-vdW-DF2": [-2.5, 1.4, 4.1], "r²SCAN+rVV10": [-6.2, -1.7, 1.5], "optB88-vdW": [-3.2, 0.8, 3.5], "range": [3.7, 3.1, 2.6]}, "unbound_at_this_structure_or_too_weakly_bound_for_a_rate_in": ["RPBE"]}, "in_rev-vdW-DF2": {"bonded": "Al to 3 Al and 2 Cu; N to 1 Al; H to 1 Al (×2)", "bonds_to_the_slab_Å": {"Al1–Al(s)": [2.63, 2.76, 2.91], "Al1–Cu(s)": [2.64, 2.69], "N18–Al(s)": [2.08], "H29–Al(s)": [1.8], "H30–Al(s)": [1.75]}, "own_bonds_Å": {"Al1–C6": 2.46, "C2–C6": 1.49, "Al1–N7": 1.98, "C6–N7": 1.31, "N7–C8": 1.48, "C8–C10": 1.53, "C8–C14": 1.53, "Al1–N18": 2.07, "C6–N18": 1.4, "N18–C19": 1.5, "C19–C21": 1.53, "C19–C25": 1.53, "Al1–H29": 1.72, "Al1–H30": 1.75}, "bader_charge_e": -0.68, "bader_charges_e": {"Al1": 2.03, "C2": 0.01, "C6": 0.94, "N7": -1.32, "C8": 0.35, "C10": 0.03, "C14": 0.01, "N18": -1.46, "C19": 0.3, "C21": -0.0, "C25": 0.02}, "work_function_eV": {"clean": 4.1, "with_it": 3.0}, "d_band_centre_of_the_bonded_atoms_when_clean_eV": -3.58, "largest_move_of_a_slab_atom_Å": 0.27, "wavenumbers_cm-1": "46 56 59 69 77 99 106 130 136 153 181 192 195 219 237 256 267 268 283 313 368 392 399 416 472 506 526 594 628 661 744 773 821 867 900 902 906 922 934 975 1003 1040 1054 1100 1112 1118 1142 1148 1164 1230 1253 1256 1296 1311 1323 1342 1346 1349 1365 1368 1371 1406 1412 1421 1423 1426 1429 1436 1443 1446 1450 1453 1540 2875 2903 2913 2928 2935 2935 2941 2993 2999 3001 3001 3009 3013 3014 3014 3022 3061", "poses_and_their_eV_above_it_on_the_structures_mesh": [["Al to 3 Al and 2 Cu; N to 1 Al; H to 1 Al (×2)", 0.0], ["Al to 3 Al and 2 Cu; N to 1 Al; H to 1 Al (×2)", 0.05]], "structure_Å": "Al1 0.00 0.00 1.61; C2 0.77 3.10 3.92; H3 1.60 2.93 4.60; H4 -0.10 3.47 4.49; H5 1.03 3.90 3.21; C6 0.41 1.89 3.13; N7 1.05 0.75 3.12; C8 2.26 0.47 3.92; H9 2.07 0.86 4.93; C10 2.45 -1.04 4.02; H11 2.69 -1.47 3.03; H12 3.29 -1.26 4.69; H13 1.55 -1.54 4.41; C14 3.50 1.15 3.35; H15 3.72 0.77 2.34; H16 4.37 0.95 4.00; H17 3.38 2.24 3.27; N18 -0.63 1.88 2.19; C19 -2.01 2.18 2.70; H20 -2.66 1.82 1.89; C21 -2.32 3.67 2.91; H22 -3.41 3.81 2.92; H23 -1.90 4.28 2.11; H24 -1.94 4.05 3.87; C25 -2.33 1.36 3.95; H26 -3.40 1.49 4.21; H27 -2.16 0.29 3.79; H28 -1.74 1.68 4.82; H29 -1.61 -0.59 1.70; H30 0.55 -1.66 1.68; Cu(s) -0.18 0.09 -1.08; Al(s) -2.37 -0.70 0.07; Cu(s) 1.89 0.79 -0.05; Al(s) 1.27 -1.72 0.08; Al(s) -0.15 2.38 0.23"}, "run_times": ["a search for a fragment's poses with the learned potential PET-MAD (168 atoms): 2,745 s on 16 vCPUs (Intel Xeon).", "relaxations with a learned potential, and not DFT (168 atoms): 33 s on one shared H100.", "rev-vdW-DF2 relaxation of a slab, 5 runs (138 to 168 atoms): 83 to 973 s each on 16 vCPUs (AMD EPYC, Intel Xeon).", "rev-vdW-DF2 single point on a slab, with a search for lower electronic states, 2 runs (138 atoms): 58 to 892 s each on 16 vCPUs (AMD EPYC, Intel Xeon).", "r²SCAN+rVV10 single point on a slab, with a search for lower electronic states, 2 runs (138 to 168 atoms): 311 to 825 s each on 16 vCPUs (AMD EPYC, Intel Xeon).", "optB88-vdW single point on a slab, with a search for lower electronic states, 2 runs (138 to 168 atoms): 149 to 238 s each on 16 vCPUs (AMD EPYC, Intel Xeon).", "RPBE single point on a slab, with a search for lower electronic states, 2 runs (138 to 168 atoms): 166 to 332 s each on 16 vCPUs (Intel Xeon).", "a run of the DFT code that needed more memory (168 atoms): 1,761 s on 16 vCPUs (Intel Xeon).", "rev-vdW-DF2 single point on a slab, with a search for lower electronic states (168 atoms): 349 s on 32 vCPUs (AMD EPYC).", "rev-vdW-DF2 force constants of an adsorbate by finite differences in the DFT code, 5 runs (168 atoms): 1,275 to 3,520 s each on 16 vCPUs (AMD EPYC, Intel Xeon)."]}